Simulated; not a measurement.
{"formula": "Li2ZnSiO4", "space_group": "Pmn2_1", "property": "surface energy and band edges", "of": {"face": "(1 1 0)", "termination": "Zn, with O at 0.18 Å beneath it as cut"}, "method": {"name": "r²SCAN on a slab, with HSE06 for the band edges that are marked so", "program": "dft", "known_error": "In our tests on ten faces, ionisation energies were on average 0.4 eV off in HSE06 and 0.8 in r²SCAN, and up to 1.1 and 1.7 too low (MgO), and seven faces' affinities 0.3 and 0.4 eV off on average, and up to 0.9 and 1.2; the surface energy is untested."}, "notes": ["The band edges are the crystal's own, and leave out the face's states in the gap.", "The cut breaks 10.0 Li–O (1.95 to 1.96 Å) and 5.0 Zn–O (1.97 Å) bonds per nm², for the two new faces together.", "The slab is bare and stoichiometric. A learned potential (PET-OMat) chose its cut and starting positions, from which r²SCAN relaxed it, with its middle held. A reconstruction may have been missed.", "The remaining notes are on the crystal's structure and ground state.", "The gap in r²SCAN is typically 20 to 30% too narrow, by our tests."], "values": {"surface_energy_J_per_m2": 0.85, "ionisation_energy_eV": 6.32, "electron_affinity_eV": 1.69, "ionisation_energy_hse06_eV": 7.15, "electron_affinity_hse06_eV": 1.27, "gap_at_face_eV": 4.22, "filled_surface_states_above_valence_top_eV": 0.29, "empty_surface_states_below_conduction_bottom_eV": 0.12, "tensile_surface_stress_averaged_over_directions_N_per_m": -0.4, "outer_atoms_move_out_from_slab_middle_A": {"Zn": -0.33}}, "structure": {"cell": {"a": 6.073, "b": 5.366, "c": 4.938}, "sites": [["Li", "4b", 0.2485, 0.1672, 0], ["Zn", "2a", 0, 0.3391, 0.4978], ["Si", "2a", 0, 0.6723, 0.9934], ["O", "2a", 0, 0.3826, 0.0996], ["O", "2a", 0, 0.6738, 0.6625], ["O", "4b", 0.22, 0.8187, 0.1031]], "relaxed_in": "r²SCAN", "starting_structure": "a calculated one from the Materials Cloud three-dimensional crystals database, as copied in the data set Massive Atomic Diversity", "slab": {"atoms": 80, "thickness_A": 20.1, "surface_cell": {"a": 4.94, "b": 8.1, "gamma": 90.0}}}, "ground_state": {"method": "r²SCAN", "program": "dft", "energy_above_hull_meV_per_atom": 0, "magnetic_order": "none"}, "run_times": {"this_property": ["The learned potential PET-OMat, first guess at the structure, which DFT may not use (16 atoms): 10 s on 4 vCPUs (AMD EPYC).", "The learned potential PET-OMat, screening and relaxations of candidate slabs, 3 runs (at most 128 atoms): from 1.8 min (1 face) to 9.2 min (13 faces) on 16 vCPUs (AMD EPYC), summing to 13 min.", "r²SCAN relaxation in a fixed cell, 6 runs (cell with vacuum): from 12 s (32 atoms, 12 k-points, 5 steps) to 64 s (128 atoms, 8 k-points, 6 steps) on 16 vCPUs (AMD EPYC), summing to 3.0 min.", "r²SCAN single point, 6 runs: from 23 s (16 atoms, 90 k-points) to 78 s (32 atoms, 20 k-points, cell with vacuum) on 4 vCPUs (Intel Xeon), summing to 4.7 min.", "r²SCAN single point, 6 runs (cell with vacuum): from 11 s (80 atoms, 3 k-points) to 57 s (128 atoms, 10 k-points) on 16 vCPUs, summing to 2.6 min.", "r²SCAN single point with band energies, 3 runs (cell with vacuum): from 32 s (48 atoms, 20 k-points, bands at 22 k-points) to 76 s (80 atoms, 15 k-points, bands at 22 k-points) on 16 vCPUs, summing to 3.0 min.", "r²SCAN single point with band energies, 2 runs (16 atoms, bands at 1 k-point): 19 s (36 k-points) and 20 s (54 k-points) on 4 vCPUs (Intel Xeon).", "HSE06 single point with band energies (16 atoms, 36 k-points, bands at 3 k-points): 14 s on 16 vCPUs (AMD EPYC).", "HSE06 single point, 3 runs (cell with vacuum): from 22 s (32 atoms, 6 k-points) to 70 s (80 atoms, 3 k-points) on 16 vCPUs (AMD EPYC), summing to 2.2 min.", "Together these used 6.8 vCPU-hours.", "These runs were for 3 cuts of its faces together."]}}